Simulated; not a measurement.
{"formula": "LaAuO3", "space_group": "Pbcm", "property": "point defect", "of": {"defect": "Au vacancy"}, "method": {"name": "r²SCAN supercell at one k-point, searched from several starting structures in PBEsol, corrected for its size, and set against HSE06's band edges", "program": "VASP 6.6.1, with our DFT code for the band edges and the permittivity, and pydefect 0.10.1 for the correction"}, "notes": ["Charges from +3 to −3 were calculated, in a supercell of 80 atoms whose images lie 9.9 Å apart. There, at one mean-value k-point, away from Γ, VASP relaxed 43 defect structures with PBEsol, and then, with r²SCAN, the best at each charge that the defect held. A relaxation stops, often at its first step in the second functional, once it is predicted to gain under 4 meV more in the first or 8 meV in the second, and that gain is counted. One that runs out of steps may have up to 50 meV left. The size correction (after Kumagai and Oba) uses a static permittivity of 13.1 to 14.9 by axis.", "The band edges are HSE06's, by our DFT code, 3.5 eV apart. Aligned by the mean electrostatic potential, HSE06's valence-band top lies 0.81 eV below r²SCAN's, and its conduction-band bottom 0.48 eV above r²SCAN's, whose gap is 2.21 eV with the supercell's settings. These values leave out spin–orbit coupling, which narrows the ground state's gap by 0.05 eV. Unless it is said below, a deep level stays put while those edges move, so its depth changes by that edge's shift.", "Only the nearest neighbours are listed, so longer bonds may be left out.", "The remaining notes are on the crystal's structure and ground state.", "In our tests on compounds of Rh, Ir, Pd, Pt or Au with oxygen or a halogen, the gap in r²SCAN was typically 30 to 50% narrower than HSE06's, which may itself be too wide."], "caution": "Some of these results are doubtful; see the notes after them.", "structure": {"cell": {"a": 4.045, "b": 13.111, "c": 5.705}, "sites": [["La", "4d", 0.235, 0.0818, 0.25], ["Au", "4d", 0.428, 0.8295, 0.25], ["O", "4c", 0.3311, 0.25, 0], ["O", "8e", 0.2438, 0.5795, 0.5061]], "relaxed_in": "r²SCAN", "starting_structure": "a measured one from the Crystallography Open Database"}, "values": {"stable_charges": null, "transition_levels": null, "formation_energy_with_fermi_level_at_valence_band_top_eV": null, "formation_energy_with_fermi_level_in_mid_gap_eV": null}, "ground_state": {"method": "r²SCAN", "program": "our DFT code", "energy_above_hull_meV_per_atom": 0, "magnetic_order": "none"}, "notes_on_the_results": {"notes": ["The defect's levels aren't settled, since at a charge of −2 a run didn't finish or didn't settle.", "The study goes on without counting those runs of the defect, so none of the numbers below is settled. As the Fermi level rises through the gap, the defect's charge goes from +2 to +1, then 0, then −1, then −3. (+2/+1) lies 0.78 eV above the valence-band top and 2.73 eV below the conduction-band bottom. (+1/0) lies 1.06 eV above the valence-band top and 2.45 eV below the conduction-band bottom. (0/−1) lies 1.48 eV above the valence-band top and 2.03 eV below the conduction-band bottom. (−1/−3) lies 1.69 eV above the valence-band top and 1.81 eV below the conduction-band bottom. It takes more than one electron at once (negative U), and there the charge −2 lies 0.19 eV higher.", "At a charge of −3, its 4 nearest O (at first 1.98 to 2.02 Å away) move about 0.25 Å outwards. At a charge of −1, its 4 nearest O (at first 1.98 to 2.02 Å away) move by up to 0.2 Å outwards and 0.4 Å inwards, and two O have formed a bond of 1.48 Å. At a charge of 0, with one unpaired electron and 85% of the atoms' spin on two O, its 4 nearest O (at first 1.98 to 2.02 Å away) move by up to 0.1 Å outwards and 0.3 Å inwards, and two O have formed a bond of 1.37 Å. At a charge of +1, one O atom nearby moves 2.4 Å, into the empty site, and then has 2 O at 1.47 Å. At a charge of +2, with one unpaired electron and 54% of the atoms' spin on one O, one O atom nearby moves 2.4 Å, into the empty site, and then has 2 O at 1.44 to 1.48 Å.", "Formation energy, not settled: 2.95 eV with the Fermi level in mid-gap (1.50 eV at the valence-band top and −2.31 eV at the conduction-band bottom), with a chemical potential, counted from the element at 0 K, of 0.00 eV for Au, in equilibrium with elemental Au and solid La₃AuO₆ (structure by analogy). By these energies the crystal can't form from O₂ at 1000 K and 1 bar (−1.10 eV for O), so the growth that needs the least of that gas is taken, whether or not it is the best. Where the energy is below zero, the defect would form until it had moved the Fermi level.", "At a charge of −2 the defect can capture a hole from the valence-band top, which frees 1.88 eV. Its luminescence isn't settled, since its levels aren't, so these numbers are only for information. The atoms then move, by 8.8 amu^½ Å in mass-weighted distance, and give 1.21 eV to phonons, so the emission peaks at 0.67 eV. Of that relaxation, 0.18 eV is the correction for the cell's size, mostly for the ions' polarisation beyond it. The motion and its forces are only those within the cell. By the forces that set off that motion, the phonons' mean energy is 7 meV, and so the Huang–Rhys factor is 165. That makes the band 0.22 eV wide at half its height in the cold, and 0.59 eV at 300 K. The two states' parabolas cross 0.09 eV up, which is the classical barrier to capture without light. Any error in HSE06's gap passes into these energies. This capture is at the level (−1/−2), 1.88 eV above the valence-band top and 1.63 eV below the conduction-band bottom. That isn't among the levels above, since the state at a charge of −2 misses being stable by 0.19 eV where it comes nearest. In that state, with one unpaired electron and 56% of the atoms' spin on two O, its 4 nearest O (at first 1.98 to 2.02 Å away) move about 0.2 Å outwards.", "At a charge of −1 and −2 at least one starting structure didn't settle, or rearranged the whole cell, and is left out. At a charge of −1 or above, the vacancy's holes can bond the anions around it in many ways. So further starting structures brought those anions together, or moved one towards the empty site. The most promising new structures, if any, were also relaxed in r²SCAN, and count where it finds them clearly lower. A still lower one isn't ruled out."], "on_the_method": {"known_error": "This sort of defect wasn't checked systematically, but donors' levels deeper than 0.1 eV were 0.4 eV from measured ones on average, and anion vacancies' 0.6 eV; formation energies were 0.5 eV off for Schottky and Frenkel pairs, nearly all in halides, and a like calculation of neutral oxygen vacancies was 0.8 eV off."}}, "run_times": {"this_property": ["Our DFT code, r²SCAN single point (20 atoms, 32 k-points): 10 s on 4 vCPUs (AMD EPYC).", "Our DFT code, HSE06 single point with band energies (20 atoms, 32 k-points, bands at 5 k-points): 3.6 min on 16 vCPUs (AMD EPYC).", "Our DFT code, r²SCAN single point with band energies (20 atoms, 72 k-points, bands at 4 k-points): 26 s on 4 vCPUs (AMD EPYC).", "Our DFT code, r²SCAN DFPT Γ-point phonons, permittivity and Born charges with their ground state (20 atoms, 48 k-points, further k-points of its own for the field's response): 2.4 min on 4 vCPUs (AMD EPYC 9R45).", "pydefect, finite-size charge corrections, 54 runs: 2 to 5 s each on 4 vCPUs, summing to 2.2 min.", "Its runs, timed or not, include those on the perfect crystal, and any on an element, but not those behind its hull of competing phases."]}}